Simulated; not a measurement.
{"formula": "TiCuSi", "space_group": "Pnma", "property": "surface energy and work function", "of": {"face": "(2 1 0)", "termination": "Si, with Ti at 0.17 Å beneath it as cut"}, "method": {"name": "r²SCAN on a slab", "program": "dft", "known_error": "In our r²SCAN tests, work functions were 0.2 eV too low on average and up to 0.7 (37 faces of 16 crystals), and five elements' mean surface energies within 21% of measurement; compounds' are untested."}, "notes": ["The surface stress is rough: in our test on one face of a metal, it went from 0.8 to 1.9 N/m with the mesh and the thickness.", "The slab is bare and stoichiometric. A learned potential (PET-OMat) chose its cut and starting positions, from which r²SCAN relaxed it. A reconstruction may have been missed, and no other thickness was tried."], "values": {"surface_energy_J_per_m2": 1.78, "work_function_eV": 4.58, "tensile_surface_stress_averaged_over_directions_N_per_m": 2.4, "outer_atoms_move_out_from_slab_middle_A": {"Si": 0.01}}, "structure": {"cell": {"a": 6.17, "b": 3.732, "c": 7.082}, "sites": [["Ti", "4c", 0.0174, 0.25, 0.1842], ["Cu", "4c", 0.1559, 0.25, 0.5688], ["Si", "4c", 0.2689, 0.25, 0.885]], "relaxed_in": "r²SCAN", "starting_structure": "a calculated one from the Materials Project", "slab": {"atoms": 60, "thickness_A": 11.9, "surface_cell": {"a": 7.08, "b": 9.68, "gamma": 90.0}}}, "ground_state": {"method": "r²SCAN", "program": "dft", "energy_above_hull_meV_per_atom": 0, "magnetic_order": "none"}, "notes_on_the_results": {"notes": ["The cut breaks 17.5 Ti–Cu (2.77 to 2.87 Å), 11.7 Cu–Si (2.32 to 2.41 Å), 11.7 Ti–Si (2.62 to 2.69 Å), 8.7 Ti–Ti (3.21 to 3.22 Å) and 2.9 Cu–Cu (2.85 Å) bonds per nm², for the two new faces together."]}, "run_times": {"this_property": ["The learned potential PET-OMat, first guess at the structure, which DFT may not use (12 atoms): 7 s on 4 vCPUs (Intel Xeon).", "The learned potential PET-OMat, screening and relaxations of candidate slabs, 3 runs (at most 112 atoms): from 53 s (1 face) to 3.9 min (13 faces) on 16 vCPUs, summing to 5.9 min.", "r²SCAN relaxation in a fixed cell (60 atoms, 24 k-points, cell with vacuum, 5 steps): 5 s on one H100 GPU.", "r²SCAN single point, 2 runs: 61 s (12 atoms, 1,344 k-points) and 2.9 min (60 atoms, 48 k-points, cell with vacuum) on 4 vCPUs.", "r²SCAN relaxation in a fixed cell, 3 runs (24 atoms, 60 k-points, cell with vacuum): from 19 s to 51 s (both of those: 5 steps) on 16 vCPUs, summing to 95 s.", "r²SCAN single point, 5 runs: from 31 s (24 atoms, 120 k-points, cell with vacuum) to 68 s (24 atoms, 135 k-points, cell with vacuum) on 16 vCPUs (Intel Xeon), summing to 3.4 min.", "Together these used 3.2 vCPU-hours and 5 s of an H100.", "These runs were for 4 cuts of its faces together."]}}